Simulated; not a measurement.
{"formula": "V4O9", "space_group": "Cmmm", "property": "orbital make-up of the electronic states", "method": {"name": "r²SCAN+U (U = 1 eV on V), with Löwdin's projections of the states", "program": "our DFT code", "known_error": "In our tests on eleven compounds of Cr to Ni, VASP's U, which acts on other orbitals than our DFT code's, gave the d states 1 to 9 points more of the valence edge, in one made the lowest empty state another band's, and moved the d states' centre up by up to 0.4 eV and the anion's p down by up to 0.6 in the five where those were compared, while another choice of orbitals often changes a share by 10 to 60% of itself."}, "notes": ["Our DFT code projects the states on free atoms' orbitals, made orthogonal by Löwdin's method, and our own script averages over energy, so counts and shares are approximate.", "A shell's centre is the mean energy of the middle 80% of its filled states, over all its element's atoms, and its marks are the means around their 10% and 90% points. Its count includes its share of the bonds, so a formally empty shell has one too.", "What a shell has below the lowest energy that is counted, as in the 2s bands of N, O and F, is left out, so its count can be short.", "Energies are from the valence-band top, and states are counted down to −12 eV. A shell may have gaps between its marks, so its centre is a mean and needn't be a level. Weight in a distant band can pull a mark far out, and the centre too.", "The U lowers the filled states of the shell that it acts on and raises the empty ones, so these figures depend on its size.", "The shares of the highest filled and the lowest empty state are means over any states that are degenerate with them. Those within 0.3 eV can differ, since a flatter band nearby can outweigh that state.", "The rest of the states lies in shells that aren't named, such as most elements' outer s, or in no orbital, as between the atoms. Most metals' empty p shells aren't projected on, so their neighbours' counts and shares take in part of that weight.", "The remaining notes are on the crystal's structure and ground state.", "r²SCAN+U can choose the wrong magnetic order, or give one to a crystal that really has none.", "A U can give moments to a compound with one d electron that really has none, as it does the metal SrVO₃, and VO₂, whose ions really pair."], "caution": "The crystal's structure or ground state is in some doubt; see the notes after the results.", "structure": {"cell": {"a": 8.626, "b": 10.373, "c": 7.29}, "sites": [["V", "8n", 0, 0.204, 0.2284], ["V", "8o", 0.3174, 0, 0.2557], ["O", "4g", 0.3007, 0, 0], ["O", "4h", 0.3465, 0, 0.5], ["O", "4i", 0, 0.1622, 0], ["O", "8n", 0, 0.3733, 0.2431], ["O", "16r", 0.1633, 0.1341, 0.2994]], "relaxed_in": "r²SCAN+U (U = 1 eV on V)", "starting_structure": "a calculated one from the Open Quantum Materials Database"}, "values": {"filled_shells": {"V 3d": {"electrons_per_atom": 2.9, "centre_eV": -4.1, "lower_mark_eV": -5.9, "upper_mark_eV": -0.8}, "O 2p": {"electrons_per_atom": 4.8, "centre_eV": -3.65, "lower_mark_eV": -5.7, "upper_mark_eV": -1.6}}, "shares_within_0.3_eV_of_the_valence_band_top_percent": {"V 3d": 68, "O 2p": 31, "the rest": 2}, "shares_within_0.3_eV_of_the_conduction_band_bottom_percent": {"V 3d": 89, "O 2p": 10, "the rest": 1}, "shares_of_the_highest_filled_state_percent": {"V 3d": 57, "O 2p": 42, "the rest": 1}, "shares_of_the_lowest_empty_state_percent": {"V 3d": 95, "O 2p": 5, "the rest": 1}, "other_spins_edge_below_the_valence_band_top_eV": 1.18, "other_spins_edge_above_the_conduction_band_bottom_eV": 0.62, "top_and_bottom_have_opposite_spins": false}, "ground_state": {"method": "r²SCAN+U", "program": "our DFT code", "energy_above_hull_meV_per_atom": 77, "magnetic_order": "ferromagnetic", "kind_of_order_is_decided_in_this_method": false}, "notes_on_the_results": {"notes": ["The remaining notes are on the crystal's structure and ground state.", "Another structure of this formula, a measured one (COD 1528207) in space group Pnma, lies 67 meV per atom below the crystal.", "The magnetic order is undecided, since the lowest states are too close to rank with confidence.", "The gap depends on the order: in r²SCAN+U and on the same k-points, another state, with opposed spins and no net moment, has a gap that is 0.24 eV wider.", "The electrons with a U may settle in several states, and this is the lowest that a search found in this cell."]}, "run_times": {"this_property": ["Our DFT code, r²SCAN+U single point with density of states (26 atoms, 100 k-points, 648-point k-mesh for the density of states, spin-polarised): 59 s on 16 vCPUs (AMD EPYC)."]}}